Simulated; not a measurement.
{"series": "B in place of C at the dislocations of diamond", "what_changes": "the dislocation", "about": "These values are gathered from the members' own records, and the series may have further members that aren't given here. A pair of members is compared in the methods that have both. The methods disagree on it if two put it in opposite orders, each by more than any stated margin, and it's otherwise too close to tell if one is within that margin. Signs are counted likewise. A percentage is null where the mean size is within the margin. Agreement between methods doesn't show that they're right.", "quantities": [{"quantity": "the binding energy at the best place found, with the Fermi level at mid-gap unless a note says otherwise, in eV (positive for attraction)", "methods_and_checks": ["Plane-wave PAW DFT, on periodic arrays of dislocations 1 to 4 nm apart. r²SCAN relaxed the structures, and the other methods are single points. This kind of calculation missed its small check against measurements. In Si, r²SCAN binds neutral O 44% and neutral B 90% more strongly than measured, and neutral Au 53% more weakly, though measurements average over sites. A weaker check of sites, mostly against images of nitride alloys, passed with 9 of 10: in eight cases in GaN, AlN and diamond (four from one experiment) r²SCAN puts the solute on the observed side of the core, as its size alone would, and in GaN it picks the dislocation that gathers more Al, but not the one that gathers more Mg. Binding energies in other hosts, and the charge levels, are unchecked."], "members": [{"member": "30° Shockley partial", "note": "Its charge is −1 at the core and −1 in the perfect crystal.", "r²SCAN": 0.54, "HSE06": 0.56, "dielectric-dependent r²SCAN hybrid": 0.57}, {"member": "90° Shockley partial (double period)", "note": "Its charge is −1 at the core and −1 in the perfect crystal.", "r²SCAN": 0.89, "HSE06": 0.92, "dielectric-dependent r²SCAN hybrid": 0.93}, {"member": "Frank partial of interstitial type", "note": "Its charge is −1 at the core and −1 in the perfect crystal.", "r²SCAN": 1.08, "HSE06": 1.12, "dielectric-dependent r²SCAN hybrid": 1.13}, {"member": "perfect 60° dislocation (glide set)", "note": "Its charge is −1 at the core and −1 in the perfect crystal.", "r²SCAN": 1.38, "HSE06": 1.43, "dielectric-dependent r²SCAN hybrid": 1.45}, {"member": "Lomer edge dislocation", "note": "Its charge is −1 at the core and −1 in the perfect crystal. Its record lists doubts.", "r²SCAN": 1.56, "HSE06": 1.63, "dielectric-dependent r²SCAN hybrid": 1.64}], "agreement": {"margin": 0.03, "all methods": {"on_each_member's_sign": {"agree": 5, "disagree": 0}, "on_each_pair's_order": {"agree": 10, "disagree": 0}}, "HSE06 against r²SCAN": {"on_each_member's_sign": {"agree": 5, "disagree": 0}, "on_each_pair's_order": {"agree": 10, "disagree": 0}, "mean_difference": 0.042, "mean_absolute_difference_as_percent_of_the_mean_size": 3.9, "mean_absolute_difference_in_changes_between_members_as_percent_of_their_mean_size": 4.7}, "dielectric-dependent r²SCAN hybrid against r²SCAN": {"on_each_member's_sign": {"agree": 5, "disagree": 0}, "on_each_pair's_order": {"agree": 10, "disagree": 0}, "mean_difference": 0.054, "mean_absolute_difference_as_percent_of_the_mean_size": 5.0, "mean_absolute_difference_in_changes_between_members_as_percent_of_their_mean_size": 5.1}}}]}